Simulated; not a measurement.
{"formula": "HfZrBi4", "space_group": "I422", "property": "orbital make-up of the electronic states", "method": {"name": "r²SCAN+rVV10, with Löwdin's projections of the states", "program": "our DFT code", "known_error": "In our tests on 61 crystals, our DFT code and VASP agreed within 0.05 eV on a centre and 1 point on a share nine times in ten, but another choice of orbitals often changes a share by 10 to 60% of itself, and typically moves a centre by 0.1 eV, or by 0.3 for an early metal's d and 0.7 for a metal's p."}, "notes": ["Our DFT code projects the states on free atoms' orbitals, made orthogonal by Löwdin's method, and our own script averages over energy, so counts and shares are approximate.", "A shell's centre is the mean energy of the middle 80% of its filled states, over all its element's atoms, and its marks are the means around their 10% and 90% points. Its count includes its share of the bonds, so a formally empty shell has one too.", "Energies are from the Fermi level, and states are counted down to −17 eV. A shell may have gaps between its marks, so its centre is a mean and needn't be a level. Weight in a distant band can pull a mark far out, and the centre too.", "Densities of states are of both spins, and are converged to about 5%, except beside narrow peaks and in dips. Those at the Fermi level are averaged over about 0.1 eV, so beside a steep edge they take in its tail.", "The rest of the states lies in shells that aren't named, such as most elements' outer s, or in no orbital, as between the atoms. Most metals' empty p shells aren't projected on, so their neighbours' counts and shares take in part of that weight.", "These states are calculated without spin–orbit coupling, which would split Bi 6p and Hf 5d."], "structure": {"cell": {"a": 7.096, "c": 6.217}, "sites": [["Hf", "2a", 0, 0, 0], ["Zr", "2b", 0, 0, 0.5], ["Bi", "8j", 0.152, 0.652, 0.25]], "relaxed_in": "r²SCAN+rVV10", "starting_structure": "a calculated one from the Open Quantum Materials Database"}, "values": {"filled_shells": {"Hf 5d": {"electrons_per_atom": 3.1, "centre_eV": -2.18, "lower_mark_eV": -7.4, "upper_mark_eV": -0.6}, "Zr 4d": {"electrons_per_atom": 3.2, "centre_eV": -2.03, "lower_mark_eV": -6.4, "upper_mark_eV": -0.6}, "Bi 6s": {"electrons_per_atom": 1.7, "centre_eV": -11.15, "lower_mark_eV": -12.7, "upper_mark_eV": -8.0}, "Bi 6p": {"electrons_per_atom": 3.3, "centre_eV": -2.94, "lower_mark_eV": -6.0, "upper_mark_eV": -1.0}}, "states_at_the_fermi_level_per_eV_per_atom": 0.23, "mean_states_per_eV_per_atom_in_ranges_from_the_fermi_level": {"−1.5 to 0 eV": 0.63, "−0.3 to 0 eV": 0.19, "0 to 0.3 eV": 0.48, "0 to 1.5 eV": 0.58}, "shares_at_the_fermi_level_percent": {"Bi 6p": 48, "Zr 4d": 21, "Hf 5d": 19, "Bi 6s": 6, "the rest": 5}, "states_at_the_fermi_level_per_eV_per_atom_of_its_element": {"Hf 5d": 0.26, "Zr 4d": 0.3, "Bi 6s": 0.02, "Bi 6p": 0.17}}, "ground_state": {"method": "r²SCAN+rVV10", "program": "our DFT code", "energy_above_hull_meV_per_atom": 3, "magnetic_order": "none"}, "notes_on_the_results": {"notes": ["Within 1.5 eV of the Fermi level the density of states, per eV and atom and averaged over about 0.1 eV, is highest (0.98) at −1.15 eV. Within 1.5 eV of the Fermi level it is lowest (0.18) at −0.10 eV.", "The remaining notes are on the crystal's structure and ground state.", "Spin–orbit coupling takes the ground state's density of states at the Fermi level from 0.23 to 0.41 per eV per atom."]}, "run_times": {"this_property": ["Our DFT code, r²SCAN+rVV10 single point with density of states (6 atoms, 8×8×8 k-mesh, 14×14×14 k-mesh for the density of states): 29 s on 16 vCPUs (AMD EPYC)."]}}